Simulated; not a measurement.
{"formula": "ZnS", "space_group": "P6_3mc", "property": "point defect", "of": {"defect": "interstitial Zn"}, "method": {"name": "DD-RSH-CAM supercell at one k-point, with the atoms relaxed from where r²SCAN left them after a search in PBEsol, and corrected for its size, with r²SCAN's changes of energy in a larger supercell of 192 atoms", "program": "VASP 6.6.1, with our DFT code for the band gap and the permittivities, and pydefect 0.10.1 for the correction", "known_error": "This sort of defect wasn't checked systematically, but donors' levels deeper than 0.1 eV were 0.4 eV from measured ones on average, and anion vacancies' 0.2 eV; those tests had no larger supercell and no relaxation in the hybrid."}, "notes": ["Charges from +2 to 0 were calculated, in a supercell of 84 atoms whose images lie 10.1 Å apart. There, at one mean-value k-point, away from Γ, VASP relaxed 26 defect structures with PBEsol, and then, with r²SCAN, the best at each charge that the defect held. A relaxation stops, often at its first step in the second functional, once it is predicted to gain under 4 meV more in the first or 8 meV in the second, and that gain is counted. One that runs out of steps may have up to 50 meV left. The size correction (after Kumagai and Oba) uses a static permittivity of 8.4 to 8.6 by axis.", "VASP then relaxed the perfect cell and three of the defect's structures in DD-RSH-CAM, on the same lattice. The perfect cell's atoms moved by up to 0.01 Å, which gained 0.01 eV, and the defect's structures were given the same moves beforehand. The valence-band top is the perfect cell's highest level, moved by r²SCAN's step from its k-point to the true top, and the gap of 4.1 eV is DD-RSH-CAM's by our DFT code. DD-RSH-CAM's share of exact exchange falls from 100% at short range to 18% at long range, which is the inverse of the crystal's electronic permittivity, and is half way between at 0.4 Å.", "Each charge's spin was chosen at a k-point that splits degenerate levels, and in PBEsol unless another came close there, so a higher one may be the true one. Only its likeliest places were calculated, so a lower one may have been missed. Only the nearest neighbours are listed, so longer bonds may be left out.", "The remaining notes are on the crystal's structure and ground state.", "The gap in r²SCAN is typically 20 to 30% too narrow, by our tests."], "caution": "Some of these results are doubtful; see the notes after them.", "structure": {"cell": {"a": 3.81, "c": 18.689}, "sites": [["Zn", "2a", 0, 0, 0], ["Zn", "2b", "1/3", "2/3", 0.1668], ["Zn", "2b", "1/3", "2/3", 0.8332], ["S", "2a", 0, 0, 0.1251], ["S", "2b", "1/3", "2/3", 0.2916], ["S", "2b", "1/3", "2/3", 0.9581]], "relaxed_in": "r²SCAN", "starting_structure": "a calculated one from the Materials Project"}, "values": {"host_band_gap_eV": 4.11, "stable_charges": [2, 1, 0], "further_charges_may_be_stable": true, "transition_levels": [{"charges": "+2/+1", "above_valence_band_eV": 2.8, "below_conduction_band_eV": 1.31}, {"charges": "+1/0", "above_valence_band_eV": 3.09, "below_conduction_band_eV": 1.02}], "capture_of_a_carrier": {"charge_before": 1, "captures": "hole", "zero_phonon_line_eV": 2.8, "relaxation_energy_eV": 0.78, "mean_phonon_energy_meV": null, "huang_rhys_factor": null, "classical_barrier_to_nonradiative_capture_eV": null, "emission_peak_if_radiative_eV": 2.03, "emission_width_at_300_K_eV": 0.49}}, "ground_state": {"method": "r²SCAN", "program": "our DFT code", "energy_above_hull_meV_per_atom": 0, "magnetic_order": "none"}, "notes_on_the_results": {"notes": ["With r²SCAN, VASP also relaxed the states that are stable or nearly so in a larger supercell, of 192 atoms whose images lie 15.2 Å apart, and corrected them likewise. That changed their energies by −0.03 eV at +2, −0.04 eV at +1 and −0.02 eV at 0. DD-RSH-CAM wasn't run in that cell, and its energies at those charges are given the same changes.", "As the Fermi level rises through the gap, the defect's charge goes from +2 to +1, then 0. (+2/+1) lies 2.80 eV above the valence-band top and 1.31 eV below the conduction-band bottom. (+1/0) lies 3.09 eV above the valence-band top and 1.02 eV below the conduction-band bottom. No negative state was found to be stable in the gap.", "Counting from the valence-band top, the study from r²SCAN's energies, in HSE06's gap of 3.4 eV, has (+2/+1) at 2.27 eV; (+1/0) at 2.39 eV. That puts (+2/+1) 1.12 eV and (+1/0) 1.00 eV below HSE06's conduction-band bottom.", "At a charge of +2, it has 4 S at 2.32 Å. At a charge of +1, with one unpaired electron and 49% of the atoms' spin on one Zn, it has 6 S at 2.48 to 3.01 Å and 6 Zn at 2.66 to 2.97 Å. At a charge of 0, it has 6 Zn at 2.56 to 2.91 Å and 6 S at 2.59 to 3.10 Å.", "The defect's own relaxation in DD-RSH-CAM gained 0.09 eV at +2, 0.05 eV at +1 and 0.06 eV at 0.", "At a charge of +1 the defect can capture a hole from the valence-band top, which frees 2.80 eV. The atoms then rearrange, by 32.8 amu^½ Å in mass-weighted distance, and give 0.78 eV to phonons, so the emission peaks at 2.03 eV. Of that relaxation, 0.12 eV is the correction for the cell's size, mostly for the ions' polarisation beyond it. The motion and its forces are only those within the cell. An atom moves by 1.5 Å or more, so that distance is too long if a like site lies nearer. By the forces that set off that motion, the phonons' mean energy is 28 meV, and so the Huang–Rhys factor is 28. That makes the band 0.35 eV wide at half its height in the cold, and 0.49 eV at 300 K. The two states' parabolas cross 1.3 eV up, which is the classical barrier to capture without light. Any error in DD-RSH-CAM's gap passes into these energies. One pair of parabolas doesn't describe so long a move, so the phonons' energy, the Huang–Rhys factor and the barrier can't be trusted. This hybrid's light wasn't checked against measurement.", "No run was made at a negative charge, since the search stops where PBEsol shows no level of the defect's own for more electrons, so such a state isn't ruled out.", "Another form of this crystal is 1 meV per atom lower, so this one may be unstable to a distortion that this supercell can't hold."]}, "run_times": {"this_property": ["Our DFT code, r²SCAN DFPT permittivity and Born charges with their ground state (12 atoms, 98 k-points, further k-points of its own for the field's response): 18 s on 16 vCPUs (AMD EPYC).", "Our DFT code, RPA@r²SCAN dielectric matrix at one q-point with its ground state (12 atoms, 4 k-points, 980 empty bands, 150 eV screening cutoff): 19 s on 16 vCPUs (AMD EPYC).", "Our DFT code, DD-RSH-CAM single point (12 atoms, 72 k-points): 59 s on 16 vCPUs (AMD EPYC).", "Our DFT code, r²SCAN single point (12 atoms, 72 k-points): 22 s on 4 vCPUs (Intel Xeon).", "Our DFT code, HSE06 single point (12 atoms, 72 k-points): 31 s on 16 vCPUs (AMD EPYC).", "Our DFT code, r²SCAN single point with band energies (12 atoms, 128 k-points, bands at 4 k-points): 31 s on 4 vCPUs (Intel Xeon).", "Our DFT code, r²SCAN DFPT Γ-point phonons, permittivity and Born charges with their ground state (12 atoms, 98 k-points, further k-points of its own for the field's response): 44 s on 16 vCPUs (AMD EPYC).", "pydefect, finite-size charge corrections, 23 runs: 2 to 4 s each on 4 vCPUs, summing to 59 s.", "Its runs, timed or not, include those on the perfect crystal, and the semilocal search for the defect's structures."]}}